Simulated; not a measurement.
{"formula": "Ti2Ge", "space_group": "Pnma", "property": "relaxed structure and formation energy", "method": {"name": "r²SCAN", "program": "dft", "known_error": "On alloys and other crystals with few anions or none in our tests, it missed measured formation enthalpies by 0.05 eV per atom and volumes by 1.5% on average. Its competing phases and elements may have used any of our builds. Put on one zero, their energies agreed within 0.13 meV per atom in nine of ten, but about one magnetic run in fifty ended in another state."}, "notes": ["A learned potential took the relaxation's first steps, and DFT finished it. No distortion of lower symmetry was looked for, except any that an order of spins or orbitals brings, so the crystal may be unstable against one.", "The hull is built from a list of measured and predicted phases of these elements, in the same method. Most of those were relaxed by a learned potential and then loosely by DFT, which in a few left the potential's cell as it was.", "In our tests the cohesive energies of 22 transition metals missed by 0.4 eV per atom on average, and a compound carries its elements' errors in proportion.", "The states at the Fermi level are averaged over about 0.1 eV.", "A label such as Ti1 counts that element's sites, in the structure's order.", "The formation energy is relative to ω-Ti (lower in r²SCAN than its usual form) and diamond Ge."], "caution": "Some of these results are doubtful; see the notes after them.", "values": {"formation_energy_eV_per_atom": -0.603, "energy_above_hull_meV_per_atom": 68, "cohesive_energy_eV_per_atom": 5.02, "band_gap_eV": 0.0, "states_at_fermi_level_per_eV_per_atom": 0.63, "unenhanced_sommerfeld_coefficient_mJ_per_K2_per_mol_of_atoms": 1.49, "density_g_per_cm3": 5.86, "volume_Å3_per_atom": 15.89, "magnetic_order": "antiferromagnetic", "kind_of_order_is_decided_in_this_method": false, "net_moment_μB_per_formula_unit": 0.0, "dimensions_of_bonding": 3, "is_polar": false, "nearest_neighbours_Å": {"Ti–Ge": 2.67}, "neighbours": {"Ti1": "5 Ge (2 at 2.70, 1 at 2.74 and 2 at 2.80 Å) and 8 Ti at 2.81 to 3.39 Å", "Ti2": "5 Ge at 2.67 to 2.98 Å and 8 Ti at 2.79 to 3.39 Å", "Ge": "10 Ti at 2.67 to 2.98 Å"}, "shortest_distances_of_other_pairs_Å": {"Ge–Ge": 3.29}, "lowest_mixture_of_other_formulas": [{"formula": "Ti5Ge3", "space_group": "P6_3/mcm", "share_of_atoms": 0.889, "formation_energy_eV_per_atom": -0.75, "structure_is_from": "the Materials Project"}, {"formula": "Ti", "share_of_atoms": 0.111}], "energy_above_that_mixture_meV_per_atom": 63}, "structure": {"cell": {"a": 5.416, "b": 4.279, "c": 8.23}, "sites": [["Ti", "4c", 0.1069, 0.25, 0.1929], ["Ti", "4c", 0.1547, 0.25, 0.5379], ["Ge", "4c", 0.184, 0.25, 0.864]], "relaxed_in": "r²SCAN", "before_relaxation": {"source": "a calculated one from the Open Quantum Materials Database", "space_group": "Pnma", "cell": {"a": 5.397, "b": 4.279, "c": 8.238}, "sites": [["Ti", "4c", 0.106, 0.25, 0.1952], ["Ti", "4c", 0.1523, 0.25, 0.536], ["Ge", "4c", 0.1812, 0.25, 0.8643]]}}, "notes_on_the_results": {"notes": ["The crystal lies 68 meV per atom above another structure of this formula, one from Alexandria in space group P-62m. That structure has a formation energy of −0.670 eV per atom and 16.2 Å³ per atom, and is listed with 9 atoms in its primitive cell. On its own mesh of k-points, that structure's gap is zero in r²SCAN.", "The magnetic order is undecided, since the lowest states are too close to rank with confidence. DFT often gives a metal weak moments that the real one lacks, so this one's may not be real."]}, "run_times": {"relaxation_and_ground_state": ["The learned potential PET-MAD, first guess at the structure, which DFT may not use (12 atoms): 15 s on 4 vCPUs (AMD EPYC).", "r²SCAN single point, 7 runs (12 atoms): from 11 s (180 k-points, light settings) to 51 s (180 k-points, spin-polarised, light settings) on 4 vCPUs (AMD EPYC), summing to 3.1 min.", "r²SCAN single point, 12 runs (spin-polarised): from 12 s (12 atoms, 180 k-points, light settings) to 47 s (24 atoms, 96 k-points, light settings) on 16 vCPUs (AMD EPYC), summing to 5.5 min.", "r²SCAN relaxation, 2 runs (12 atoms, 210 k-points, spin-polarised): 30 s (8 steps) and 47 s (7 steps) on 16 vCPUs (AMD EPYC).", "r²SCAN single point with band energies (12 atoms, 480 k-points, bands at 215 k-points, spin-polarised): 44 s on 16 vCPUs (AMD EPYC).", "Together these used 2.2 vCPU-hours."]}}